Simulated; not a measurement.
{"formula": "YScRuPt", "space_group": "P4mm", "property": "electric field gradients and quadrupole couplings", "method": {"name": "r²SCAN", "program": "dft", "known_error": "These runs use's own PAW data, which differ from the ground state's."}, "notes": ["The gradients are for atoms at rest. Vzz is the tensor's principal value of largest size. A coupling is the size of eQVzz/h, for the isotope's tabulated quadrupole moment Q (Stone, IAEA, INDC(NDS)-0833, 2021).", "Spin–orbit coupling is left out, which can move the gradients at and beside Pt. In our tests it moved some heavy elements' by next to nothing, and Bi's in Bi₂Se₃ by over half.", "We haven't compared a gradient at Pt with measurement, so the known error doesn't cover it."], "caution": "Some of these results are doubtful; see the notes after them.", "values": {"sites": {"Y": {"Vzz_1e21_V_per_m2": 0.59, "asymmetry": 0.0}, "Sc": {"Vzz_1e21_V_per_m2": 1.77, "asymmetry": 0.0, "isotope": "45Sc", "quadrupole_coupling_size_MHz": 9.43, "highest_NQR_line_MHz": 2.02}, "Ru": {"Vzz_1e21_V_per_m2": 2.66, "asymmetry": 0.0, "isotope": "101Ru", "quadrupole_coupling_size_MHz": 29.6, "highest_NQR_line_MHz": 8.88}, "Pt": {"Vzz_1e21_V_per_m2": -18.0, "asymmetry": 0.0, "Vzz_axis": "along c (towards a neighbouring Ru)"}}}, "structure": {"cell": {"a": 3.359, "c": 6.578}, "sites": [["Y", "1a", 0, 0, 0], ["Sc", "1a", 0, 0, 0.4855], ["Ru", "1b", 0.5, 0.5, 0.2629], ["Pt", "1b", 0.5, 0.5, 0.7265]], "relaxed_in": "r²SCAN", "starting_structure": "a calculated one from the Alexandria database"}, "ground_state": {"method": "r²SCAN", "program": "dft", "energy_above_hull_meV_per_atom": 43, "magnetic_order": "none"}, "notes_on_the_results": {"notes": ["By Löwdin's projections in the DFT code, Pt's d orbitals hold 9.06 electrons, and dxy + dx²−y² − (dxz + dyz)/2 − dz² is +0.06, with z along the axis of Vzz. These counts move charge from anions to cations, so they compare only between sites with like neighbours, and to about 0.03 electron. A positive imbalance makes Vzz more positive, but uneven p orbitals, which aren't counted, often outweigh it.", "The gradient at Pt is what is left of large parts that cancel.", "At Y, Sc and Ru, a coarser mesh of k-points may change the gradient by up to a quarter, or by 0.04 × 10²¹ V/m² where it is small."]}, "run_times": {"this_property": ["r²SCAN single point with electric field gradients (4 atoms, 13,750 k-points): 3.1 min on 4 vCPUs (Intel Xeon).", "r²SCAN single point with electric field gradients on a coarser k-mesh as a check (4 atoms, 5,202 k-points): 28 s on 4 vCPUs (Intel Xeon).", "r²SCAN single point (4 atoms, 2,744 k-points): 28 s on 4 vCPUs (AMD EPYC).", "Together these used 16 vCPU-minutes."]}}